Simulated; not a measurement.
{"series": "Guests put into the same voids of amorphous TiSi, in which only the guest changes", "guest": "Ir", "host": "amorphous TiSi", "what": "One extra Ir atom, put in turn into each cell's roomiest void and the roomiest that lies 4.5 Å or more from that, and the lowest way that was found out of the place in which it comes to rest. That can be the site of a host atom, which it has pushed away. These are single hops, often uphill or with neighbours moving too, and not a path across the film.", "method": "Plane-wave PAW DFT in our DFT code, in neutral cells at the host's own lattice, with a Gaussian smearing of 0.1 eV and no vibrational terms. r²SCAN relaxed the atoms to about 0.025 eV/Å, and ran climbing-image elastic bands to 0.06, at the one k-point (¼, ¼, ¼) and without the program's default test that a top has only one unstable direction. Its energies are single points with a search for lower electronic states, on a shifted 2×2×2 mesh, with a smooth cutoff centred on 570 eV, and are extrapolated to no smearing. PBEsol and RPBE have the same structures, scaled to the host's volume in that functional, with no relaxation or search of their own, so a very low barrier can come out negative. They start from r²SCAN's state, or for a foreign guest from V to Ni afresh, with a moment on it.", "search": "The learned potential PET-MAD-S 1.6 let the guest fall, up to six times, to any lower state that it found within 2 Å or behind a barrier under 0.3 eV. It then pulled it in up to 16 directions until it rested in a well 2 Å or more away, and relaxed up to six of those paths. r²SCAN ran up to four of the lowest. From r²SCAN's start, another learned potential then made bands to up to 32 points around the guest, and r²SCAN ran up to three of the lowest. Where r²SCAN met a lower start, both searches proposed again from there, for up to six rounds in all. r²SCAN's lowest band from the last start that moves the guest 1.8 Å or more is given, with any that ends in a well preferred.", "definitions": "The solution energy is the cell's with the guest, less the host's and that of an atom of the guest's element. Where the host relaxed to a lower state once the guest was taken out, that state is the reference (host_settled_by_eV). The barrier is the path's top over its start, and the top over the element is the sum of those two. Any settling of the glass along the path counts in its top and end. An element's reference is its crystal, relaxed in each functional: face-centred cubic Ir. A rate is (kT/h) exp(−barrier/kT), with that prefactor assumed, for a guest that is already at the start. It ignores the hop back, and so is no rate of diffusion. Neighbours lie within 0.45 Å of the sum of the two covalent radii. Charges and volumes are Bader's, and are null where the program warned of unstable basins at or beside the guest, and for Be, whose charges proved erratic. Moments are Hirshfeld's, and in a host that is otherwise no magnet a small one on the cell alone may be an artefact. atoms_near lists those within 3.6 Å of the guest, by their x, y and z from it in Å. band is at the one k-point, and gives each image's distance of the guest from its start in Å, and its energy in eV. Of the other bands, an unfinished one was usually stopped as too high, so its top is no saddle, and one to no well ends under 0.05 eV below its top. band's_warnings are the program's own codes. estimated_change_at_a_relaxed_volume_eV comes from the pressures and the bulk modulus, and isn't included in any value.", "lab_check": "This missed its check. It rests on three loose measurements of Cu's activation energy, with a mark of 25% on average. The last probably includes the energy of solution, and our mean top over the element is 58% under it. We found no value that we could use for amorphous Ta–N, Ta–Si–N, Ti–Si–N, W–N or a carbide. In 32 scored cases in metallic glasses the same barrier was on average 53% off, and too low in all. So these single hops' barriers and rates shouldn't be taken for those of long-range diffusion. No solution energy was checked.", "known_errors": "Sites differ, so in nitrides and carbides a case's mean solution energy has a standard error of about 0.24 eV (34% of its typical size), and its mean barrier one of 0.23 eV (18%). In other hosts those are 0.16 eV (26%) and 0.18 eV (16%). A missed path leaves a barrier too high, and a missed site leaves a solution energy too high and usually its barrier too low. A settling of the glass that no run exposed counts as binding, and leaves a solution energy too low. The later rounds of the search lowered the first round's top by over 0.1 eV in 161 of 791 voids. In 5% of hops the motion across the top is chiefly the host's, so the barrier of the guest's own step may differ. In 15 cases, a search twice as hard from another seed moved 90 solution energies by a mean of 0.24 eV (31% of their mean size): 22 down and 14 up by over 0.1 eV, and at worst by 2.0. It moved 88 barriers by a mean of 0.29 eV (22% of their mean size): 22 down and 24 up by over 0.1 eV, and at worst by 2.5. It moved those 15 cases' mean barriers by a mean of 0.16 eV (12% of their mean size). Going from the one k-point to the mesh moved 1309 barriers of voids and vacancies by a mean of 0.05 eV (5% of their mean size), and a 3×3×3 mesh then moved 16 voids' barriers by a mean of 0.02 eV (1% of their mean size). VASP's r²SCAN, on the same structures, differed from 23 barriers by a mean of 0.005 eV (0.5% of their mean size). The test of a top's order left 13 voids' barriers unchanged, 12 of them in metallic glasses. Three more, in trial cells of nitrides, gave no comparison, as the repeat found a lower start. No larger cell was tried.", "the_host": {"cells": "3 periodic cells with no surface, chosen from four or five for a low energy and no strong Bragg peak, though so small a cell can be partly ordered or demixed. Learned potentials quenched them from the melt (NEP89, under 1 GPa, at about 2, 10 and 30 K/ps). The learned PET-MAD-S 1.6 annealed each briefly and kept whichever of 450 or more local disturbances, swaps of unlike atoms among them, lowered it, and r²SCAN relaxed it to about zero stress. Such a glass can still settle further, and a deposited film can be more porous, less pure or crystalline.", "atoms_in_a_cell": {"Si": 54, "Ti": 54}, "in_r²SCAN_without_spin": {"density_g_cm3": 4.21, "one_cell's_rough_bulk_modulus_GPa": 140, "states_at_the_Fermi_level_per_eV_and_atom": 0.58, "mean_Bader_charges_e": {"Si": -1.16, "Ti": 1.16}}}, "over_the_voids": {"solution_energy_eV": {"count": 6, "r²SCAN's_range": [-1.88, -0.81], "r²SCAN's_standard_error": 0.16, "methods'_agreement_beyond_0.05_eV": {"on_each_member's_sign": {"agree": 6, "disagree": 0}, "on_each_pair's_order": {"agree": 13, "disagree": 0, "too_close_to_tell": 2}}}, "barrier_eV": {"count": 6, "r²SCAN's_range": [1.09, 2.45], "r²SCAN's_standard_error": 0.21, "methods'_agreement_beyond_0.05_eV": {"on_each_member's_sign": {"agree": 6, "disagree": 0}, "on_each_pair's_order": {"agree": 13, "disagree": 0, "too_close_to_tell": 2}}}, "top_over_the_element_eV": {"count": 6, "r²SCAN's_range": [1.18], "methods'_agreement_beyond_0.05_eV": {"on_each_member's_sign": {"agree": 6, "disagree": 0}, "on_each_pair's_order": {"agree": 9, "disagree": 1, "too_close_to_tell": 5}}}}, "voids": [{"cell": 1, "solution_energy_eV": {"r²SCAN": -1.88, "PBEsol": -1.61, "RPBE": -1.67}, "end_over_start_eV": {"PBEsol": 0.98, "RPBE": 0.94}, "log10_of_the_hop's_rate_per_s": {"100 °C": {"r²SCAN": -3.4, "PBEsol": -2.6, "RPBE": -1.8, "spread": 1.6}, "400 °C": {"r²SCAN": 4.1, "PBEsol": 4.5, "RPBE": 5.0, "spread": 0.9}}, "host_settled_by_eV": {"r²SCAN": 0.14}, "in_r²SCAN": {"start's_distance_from_the_void_Å": 0.6, "at_the_start": {"neighbours": {"Si": {"count": 6, "shortest_Å": 2.3, "mean_Å": 2.42}, "Ti": {"count": 5, "shortest_Å": 2.77, "mean_Å": 3.06}}, "charge_e": -2.34, "volume_Å³": 22.6, "moment_μB": 0.0}, "host_atoms_displaced_over_1_Å_at_the_start": {"Si": 2, "Ti": 1}, "rise_in_the_cell's_pressure_on_insertion_GPa": 1.22, "estimated_change_at_a_relaxed_volume_eV": {"solution_energy": -0.08, "barrier": -0.03}, "at_the_top": {"neighbours": {"Si": {"count": 6, "shortest_Å": 2.35, "mean_Å": 2.45}, "Ti": {"count": 5, "shortest_Å": 2.61, "mean_Å": 2.9}}, "charge_e": -2.25, "volume_Å³": 21.5, "moment_μB": 0.0}, "moving_most_across_the_top": "Si, 2.4 Å from the guest", "at_the_end": {"neighbours": {"Si": {"count": 7, "shortest_Å": 2.3, "mean_Å": 2.57}, "Ti": {"count": 5, "shortest_Å": 2.62, "mean_Å": 2.8}}, "charge_e": -2.26, "volume_Å³": 21.2, "moment_μB": 0.0}, "jump_Å": 2.53, "neighbours_left_behind": 5, "other_atoms_that_moved_over_1_Å": ["Si 1.9", "Si 1.3"], "band": [[0.0, 0.0], [0.4, 0.3], [0.7, 0.8], [1.3, 1.01], [1.8, 0.86], [2.0, 0.93], [1.9, 1.17], [2.0, 1.29], [2.0, 1.25], [2.3, 1.21], [2.5, 1.09]], "other_bands'_tops_eV": ["2.02", "2.04", "2.06 (unfinished)", "2.62 (unfinished)"], "moved_with_spin": false, "rise_in_the_cell's_pressure_from_start_to_top_GPa": 0.23}}, {"cell": 1, "solution_energy_eV": {"r²SCAN": -1.49, "PBEsol": -1.25, "RPBE": -1.32}, "end_over_start_eV": {"r²SCAN": 1.02, "PBEsol": 1.05, "RPBE": 0.93}, "log10_of_the_hop's_rate_per_s": {"100 °C": {"r²SCAN": -10.5, "PBEsol": -10.6, "RPBE": -8.7, "spread": 1.9}, "400 °C": {"r²SCAN": 0.2, "PBEsol": 0.1, "RPBE": 1.2, "spread": 1.1}}, "in_r²SCAN": {"start's_distance_from_the_void_Å": 0.5, "at_the_start": {"neighbours": {"Si": {"count": 6, "shortest_Å": 2.33, "mean_Å": 2.5}, "Ti": {"count": 6, "shortest_Å": 2.57, "mean_Å": 2.95}}, "charge_e": -2.15, "volume_Å³": 21.8, "moment_μB": 0.0}, "host_atoms_displaced_over_1_Å_at_the_start": {}, "rise_in_the_cell's_pressure_on_insertion_GPa": 1.3, "estimated_change_at_a_relaxed_volume_eV": {"solution_energy": -0.06, "barrier": -0.02}, "at_the_top": {"neighbours": {"Si": {"count": 4, "shortest_Å": 2.34, "mean_Å": 2.49}, "Ti": {"count": 8, "shortest_Å": 2.61, "mean_Å": 2.98}}, "charge_e": null, "moment_μB": 0.0}, "moving_most_across_the_top": "Si, 2.7 Å from the guest", "at_the_end": {"neighbours": {"Si": {"count": 4, "shortest_Å": 2.43, "mean_Å": 2.51}, "Ti": {"count": 8, "shortest_Å": 2.72, "mean_Å": 2.97}}, "charge_e": -1.72, "volume_Å³": 22.8, "moment_μB": 0.0}, "jump_Å": 2.45, "neighbours_left_behind": 6, "other_atoms_that_moved_over_1_Å": ["Si 2.3", "Si 1.1"], "band": [[0.0, 0.0], [0.2, 0.27], [0.7, 0.8], [1.1, 0.88], [1.4, 1.0], [1.7, 1.38], [2.1, 1.59], [2.4, 1.73], [2.5, 1.58], [2.5, 1.14], [2.5, 0.97]], "other_bands'_tops_eV": ["1.55 (to no well)", "1.99 (unfinished)", "2.04 (unfinished)", "2.11 (unfinished)", "2.15 (unfinished)"], "moved_with_spin": false, "rise_in_the_cell's_pressure_from_start_to_top_GPa": 0.2}}, {"cell": 2, "solution_energy_eV": {"r²SCAN": -1.77, "PBEsol": -1.57, "RPBE": -1.58}, "barrier_eV": {"r²SCAN": 2.09, "PBEsol": 2.04, "RPBE": 1.88}, "top_over_the_element_eV": {"r²SCAN": 0.32, "PBEsol": 0.48, "RPBE": 0.3}, "end_over_start_eV": {"r²SCAN": 1.77, "RPBE": 1.6}, "log10_of_the_hop's_rate_per_s": {"100 °C": {"r²SCAN": -15.3, "PBEsol": -14.7, "RPBE": -12.5, "spread": 2.8}, "400 °C": {"r²SCAN": -2.5, "PBEsol": -2.2, "RPBE": -0.9, "spread": 1.6}}, "in_r²SCAN": {"start's_distance_from_the_void_Å": 0.3, "at_the_start": {"neighbours": {"Si": {"count": 5, "shortest_Å": 2.3, "mean_Å": 2.44}, "Ti": {"count": 7, "shortest_Å": 2.61, "mean_Å": 3.04}}, "charge_e": -2.26, "volume_Å³": 22.7, "moment_μB": 0.0, "atoms_near": "Si 1.69 -0.73 1.38; Si -1.71 -1.50 0.52; Si 0.73 -0.91 -2.03; Si -1.53 1.78 -0.60; Ti 0.08 1.89 1.80; Ti -1.92 -0.73 -1.86; Si 1.77 2.18 -0.24; Ti 0.56 1.82 -2.39; Ti -0.31 -1.53 2.68; Ti -2.68 0.61 1.48; Ti 0.15 -3.14 -0.83; Si 2.65 -1.89 -0.44; Ti 3.04 0.36 -1.37; Si 2.94 1.30 1.61"}, "host_atoms_displaced_over_1_Å_at_the_start": {}, "rise_in_the_cell's_pressure_on_insertion_GPa": 0.99, "estimated_change_at_a_relaxed_volume_eV": {"solution_energy": -0.03, "barrier": -0.04}, "at_the_top": {"neighbours": {"Si": {"count": 3, "shortest_Å": 2.33, "mean_Å": 2.49}, "Ti": {"count": 7, "shortest_Å": 2.43, "mean_Å": 2.93}}, "charge_e": -1.98, "volume_Å³": 24.5, "moment_μB": 0.0}, "moving_most_across_the_top": "Si, 2.8 Å from the guest", "at_the_end": {"neighbours": {"Si": {"count": 2, "shortest_Å": 2.37, "mean_Å": 2.37}, "Ti": {"count": 7, "shortest_Å": 2.43, "mean_Å": 2.82}}, "charge_e": -2.14, "volume_Å³": 25.3, "moment_μB": 0.0}, "jump_Å": 2.01, "neighbours_left_behind": 6, "other_atoms_that_moved_over_1_Å": ["Si 1.6"], "band": [[0.0, 0.0], [0.1, 0.19], [0.1, 0.5], [0.3, 1.04], [0.6, 1.58], [1.1, 2.09], [1.4, 2.03], [1.4, 2.07], [1.5, 2.17], [1.9, 1.94], [2.0, 1.83]], "other_bands'_tops_eV": ["2.43", "2.35 (unfinished)", "2.54 (unfinished)", "2.48 (unfinished)", "2.48 (unfinished)"], "moved_with_spin": false, "rise_in_the_cell's_pressure_from_start_to_top_GPa": 0.48}}, {"cell": 2, "took_the_site_of_a_host_atom": "Si", "solution_energy_eV": {"r²SCAN": -1.27, "PBEsol": -0.99, "RPBE": -1.13}, "barrier_eV": {"r²SCAN": 2.45, "PBEsol": 2.48, "RPBE": 2.32}, "top_over_the_element_eV": {"r²SCAN": 1.18, "PBEsol": 1.49, "RPBE": 1.19}, "end_over_start_eV": {"r²SCAN": 2.04, "PBEsol": 2.17, "RPBE": 1.96}, "log10_of_the_hop's_rate_per_s": {"100 °C": {"r²SCAN": -20.2, "PBEsol": -20.6, "RPBE": -18.5, "spread": 2.1}, "400 °C": {"r²SCAN": -5.2, "PBEsol": -5.4, "RPBE": -4.2, "spread": 1.2}}, "in_r²SCAN": {"start's_distance_from_the_void_Å": 2.0, "at_the_start": {"neighbours": {"Si": {"count": 4, "shortest_Å": 2.28, "mean_Å": 2.39}, "Ti": {"count": 7, "shortest_Å": 2.64, "mean_Å": 2.94}}, "charge_e": -2.41, "volume_Å³": 24.2, "moment_μB": 0.0}, "host_atoms_displaced_over_1_Å_at_the_start": {"Si": 2}, "rise_in_the_cell's_pressure_on_insertion_GPa": 1.44, "estimated_change_at_a_relaxed_volume_eV": {"solution_energy": -0.07, "barrier": -0.07}, "at_the_top": {"neighbours": {"Si": {"count": 3, "shortest_Å": 2.29, "mean_Å": 2.41}, "Ti": {"count": 5, "shortest_Å": 2.38, "mean_Å": 2.8}}, "charge_e": -2.06, "volume_Å³": 24.3, "moment_μB": 0.0}, "moving_most_across_the_top": "the guest", "at_the_end": {"neighbours": {"Si": {"count": 4, "shortest_Å": 2.26, "mean_Å": 2.44}, "Ti": {"count": 6, "shortest_Å": 2.43, "mean_Å": 2.91}}, "charge_e": -2.09, "volume_Å³": 23.4, "moment_μB": 0.0}, "jump_Å": 2.48, "neighbours_left_behind": 6, "other_atoms_that_moved_over_1_Å": [], "band": [[0.0, 0.0], [0.1, 0.08], [0.1, 0.36], [0.5, 0.93], [0.8, 1.33], [1.2, 1.79], [1.7, 2.38], [1.9, 2.42], [2.1, 2.32], [2.3, 2.07], [2.5, 2.0]], "other_bands'_tops_eV": ["2.43", "2.44", "2.44", "2.52", "2.74 (unfinished)"], "moved_with_spin": false, "rise_in_the_cell's_pressure_from_start_to_top_GPa": 0.59}}, {"cell": 3, "solution_energy_eV": {"r²SCAN": -1.7, "PBEsol": -1.51, "RPBE": -1.57}, "log10_of_the_hop's_rate_per_s": {"100 °C": {"r²SCAN": -13.3, "PBEsol": -14.7, "RPBE": -11.9, "spread": 2.8}, "400 °C": {"r²SCAN": -1.4, "PBEsol": -2.1, "RPBE": -0.6, "spread": 1.5}}, "in_r²SCAN": {"start's_distance_from_the_void_Å": 0.8, "at_the_start": {"neighbours": {"Si": {"count": 4, "shortest_Å": 2.32, "mean_Å": 2.42}, "Ti": {"count": 8, "shortest_Å": 2.56, "mean_Å": 2.89}}, "charge_e": -2.32, "volume_Å³": 22.9, "moment_μB": 0.0}, "host_atoms_displaced_over_1_Å_at_the_start": {"Si": 1}, "rise_in_the_cell's_pressure_on_insertion_GPa": 1.35, "estimated_change_at_a_relaxed_volume_eV": {"solution_energy": -0.07, "barrier": -0.09}, "at_the_top": {"neighbours": {"Si": {"count": 4, "shortest_Å": 2.43, "mean_Å": 2.43}, "Ti": {"count": 5, "shortest_Å": 2.46, "mean_Å": 2.81}}, "charge_e": -1.98, "volume_Å³": 23.0, "moment_μB": 0.0, "atoms_near": "Si 1.42 -1.90 -0.52; Si -0.89 2.15 0.69; Si -0.03 -2.02 1.35; Si 1.97 0.51 -1.35; Ti -2.11 -0.34 1.20; Ti -0.93 1.70 -1.93; Ti 2.18 -0.62 1.67; Ti -0.18 -1.30 -2.51; Si -2.57 -0.37 -1.77; Si 1.42 2.81 -0.61; Ti -0.10 1.18 2.99; Ti -2.05 -2.85 -0.54"}, "moving_most_across_the_top": "the guest", "at_the_end": {"neighbours": {"Si": {"count": 5, "shortest_Å": 2.4, "mean_Å": 2.5}, "Ti": {"count": 6, "shortest_Å": 2.56, "mean_Å": 2.87}}, "charge_e": -1.95, "volume_Å³": 22.6, "moment_μB": 0.0}, "jump_Å": 2.5, "neighbours_left_behind": 7, "other_atoms_that_moved_over_1_Å": ["Si 2.3", "Ti 1.8", "Si 1.1", "Si 1.1"], "band": [[0.0, 0.0], [0.0, 0.24], [0.1, 0.36], [0.5, 0.71], [1.0, 0.78], [1.3, 0.95], [1.4, 1.48], [1.5, 1.49], [2.0, 1.96], [2.4, 1.37], [2.5, 1.08]], "other_bands'_tops_eV": ["1.97", "1.97", "2.02", "1.24 (to no well)", "2.09 (unfinished)"], "moved_with_spin": false, "rise_in_the_cell's_pressure_from_start_to_top_GPa": 0.74}}, {"cell": 3, "solution_energy_eV": {"r²SCAN": -0.81, "PBEsol": -0.79, "RPBE": -0.77}, "barrier_eV": {"r²SCAN": 1.09, "PBEsol": 1.12, "RPBE": 1.0}, "top_over_the_element_eV": {"r²SCAN": 0.29, "PBEsol": 0.34, "RPBE": 0.23}, "end_over_start_eV": {"r²SCAN": 0.14, "PBEsol": 0.34, "RPBE": 0.13}, "log10_of_the_hop's_rate_per_s": {"100 °C": {"r²SCAN": -1.9, "PBEsol": -2.3, "RPBE": -0.6, "spread": 1.7}, "400 °C": {"r²SCAN": 5.0, "PBEsol": 4.7, "RPBE": 5.7, "spread": 1.0}}, "in_r²SCAN": {"start's_distance_from_the_void_Å": 0.8, "at_the_start": {"neighbours": {"Si": {"count": 5, "shortest_Å": 2.45, "mean_Å": 2.55}, "Ti": {"count": 6, "shortest_Å": 2.54, "mean_Å": 2.79}}, "charge_e": -1.78, "volume_Å³": 21.0, "moment_μB": 0.0, "cell's_moment_μB": 0.4}, "host_atoms_displaced_over_1_Å_at_the_start": {"Si": 2, "Ti": 3}, "rise_in_the_cell's_pressure_on_insertion_GPa": 1.21, "estimated_change_at_a_relaxed_volume_eV": {"solution_energy": -0.05, "barrier": -0.05}, "at_the_top": {"neighbours": {"Si": {"count": 4, "shortest_Å": 2.42, "mean_Å": 2.52}, "Ti": {"count": 7, "shortest_Å": 2.41, "mean_Å": 2.93}}, "charge_e": -1.8, "volume_Å³": 22.6, "moment_μB": 0.0}, "moving_most_across_the_top": "Ti, 2.4 Å from the guest", "at_the_end": {"neighbours": {"Si": {"count": 5, "shortest_Å": 2.29, "mean_Å": 2.46}, "Ti": {"count": 7, "shortest_Å": 2.5, "mean_Å": 2.94}}, "charge_e": -2.29, "volume_Å³": 22.6, "moment_μB": 0.0, "cell's_moment_μB": 0.0}, "jump_Å": 2.33, "neighbours_left_behind": 4, "other_atoms_that_moved_over_1_Å": ["Si 1.5", "Ti 1.2"], "band": [[0.0, 0.0], [0.1, 0.09], [0.2, 0.37], [0.6, 0.9], [0.8, 1.1], [1.1, 1.15], [1.3, 1.13], [1.5, 1.08], [1.9, 0.72], [2.2, 0.34], [2.3, 0.2]], "other_bands'_tops_eV": ["1.26", "1.36", "1.36 (unfinished)", "1.36 (unfinished)", "1.39 (unfinished)"], "moved_with_spin": false, "rise_in_the_cell's_pressure_from_start_to_top_GPa": 0.48}}], "run_times": ["a search for paths on the learned potential PET-MAD-S 1.6 (109 atoms): 4,076 s on 16 vCPUs (AMD EPYC).", "r²SCAN relaxations and elastic bands in our DFT code, for a guest in a void, 12 runs (109 atoms): 53 to 130 s each on one H200.", "searches for saddles and their ends with a learned potential, and not DFT, 6 runs (109 atoms): 113 to 191 s each on one shared H100.", "searches for lower electronic states, and single points in r²SCAN, PBEsol and RPBE, in our DFT code, 7 runs (108 to 109 atoms): 36 to 162 s each on one H200.", "r²SCAN relaxation of an element's crystal in our DFT code (1 atoms): 9 s on 8 vCPUs (AMD EPYC).", "PBEsol relaxation of an element's crystal in our DFT code (1 atoms): 7 s on 8 vCPUs (AMD EPYC).", "RPBE relaxation of an element's crystal in our DFT code (1 atoms): 7 s on 8 vCPUs (AMD EPYC).", "searches for lower electronic states, and single points in r²SCAN, PBEsol and RPBE, in our DFT code, 3 runs (108 atoms): 1,001 to 1,197 s each on 16 vCPUs (AMD EPYC, Intel Xeon)."]}